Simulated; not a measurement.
{"formula": "TiNiSn", "space_group": "F-43m", "property": "effective masses", "method": {"name": "r²SCAN without spin–orbit coupling or phonons, as the bare bands' conductivity masses, averaged over each edge's carriers at 300 K", "program": "The DFT code and BoltzTraP2 26.3.1", "known_error": "We have no test on the edges of a gap that may lie between d levels, whose masses depend strongly on the functional."}, "notes": ["The distance to the next band is the least at one k-point, among the states within 0.1 eV of the edge.", "The remaining notes are on the crystal's structure and ground state.", "In an intermetallic compound, boride, carbide or silicide of a transition metal, the gap in r²SCAN can be too wide as well as too narrow."], "caution": "The crystal's structure or ground state is in some doubt; see the notes after the results.", "structure": {"cell": {"a": 5.905}, "sites": [["Ti", "4a", 0, 0, 0], ["Ni", "4c", 0.25, 0.25, 0.25], ["Sn", "4b", 0.5, 0.5, 0.5]], "relaxed_in": "r²SCAN", "starting_structure": "a calculated one from the Materials Project"}, "values": {"electron_mass_mₑ": 0.86, "electron_density_of_states_mass_mₑ": 2.1, "effective_density_of_conduction_states_at_300_K_per_cm3": 7.8e+19, "conduction_bottom_at": "X", "distance_to_the_next_conduction_band_eV": 0.68, "hole_mass_mₑ": 1.3, "hole_density_of_states_mass_mₑ": 4.5, "effective_density_of_valence_states_at_300_K_per_cm3": 2.4e+20, "valence_top_at": "Γ", "distance_to_the_next_valence_band_eV": 0.0}, "measured": ["Measured: electron mass 1.9 m_e (half-Heusler, polycrystal, 1.3e+19 carriers per cm³, 298 K, density-of-states, derived from Seebeck coefficient and carrier density, minor Ti6Sn5 and Sn phases, Seebeck and Hall)."], "ground_state": {"method": "r²SCAN", "program": "dft", "energy_above_hull_meV_per_atom": 0, "magnetic_order": "none"}, "notes_on_the_results": {"notes": ["Three bands meet at the valence top.", "The remaining notes are on the crystal's structure and ground state.", "Learned potentials relaxed some other structures of this formula and put them higher, and DFT didn't calculate them, so one may still be lower."]}, "run_times": {"this_property": ["r²SCAN single point with band energies, 7 runs (3 atoms, 432 k-points): from 4 s (bands at 45 k-points) to 12 s (bands at 320 k-points) on 4 vCPUs, summing to 56 s.", "BoltzTraP2, band interpolation and Boltzmann transport (3 atoms, 4 bands, 553 irreducible k-points): 36 s on 4 vCPUs (Intel Xeon).", "Together these used 6.1 vCPU-minutes."]}}